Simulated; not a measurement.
{"formula": "InBrCl2", "space_group": "P-1", "property": "spin–orbit splittings at the band edges", "method": {"name": "r²SCAN with spin–orbit coupling", "program": "dft", "known_error": "In our tests on 11 semiconductors with no atom heavier than tellurium, r²SCAN's split-off energies were typically 5% under the measured ones (in Carrier and Wei, arXiv:cond-mat/0403409), while its gaps are usually too narrow, and its spin splittings have had only one test against measurement (Sakano et al., arXiv:1205.3005)."}, "notes": ["The bands, and so the gap, were made self-consistent with spin–orbit coupling, with no atom moved.", "The crystal has an inversion, which with time reversal keeps every level twofold, so no band's spins are split.", "Coordinates of k are in the reciprocal axes of the conventional cell.", "The remaining notes are on the crystal's structure and ground state.", "The gap of a halide in r²SCAN+rVV10 is typically 25 to 35% too narrow, by our tests."], "structure": {"cell": {"a": 6.415, "b": 6.555, "c": 7.126, "alpha": 90.77, "beta": 116.61, "gamma": 119.08}, "sites": [["In", "2i", 0.1678, 0.3346, 0.0005], ["Br", "2i", 0.0088, 0.0841, 0.2545], ["Cl", "2i", 0.3021, 0.7205, 0.2381], ["Cl", "2i", 0.3398, 0.567, 0.7643]], "relaxed_in": "r²SCAN+rVV10", "starting_structure": "a calculated one from the Open Quantum Materials Database"}, "values": {"r²SCAN_gap_without_the_coupling_eV": 3.69, "r²SCAN_gap_with_the_coupling_eV": 3.65, "valence_top_at": "near k = (0.11, −0.25, 0.02)", "conduction_bottom_at": "Γ", "valence_spin_splitting_meV": 0, "valence_spin_splitting_coefficient_α_eV_Å": 0, "conduction_spin_splitting_meV": 0, "conduction_spin_splitting_coefficient_α_eV_Å": 0}, "ground_state": {"method": "r²SCAN+rVV10", "program": "dft", "energy_above_hull_meV_per_atom": 2, "magnetic_order": "none"}, "notes_on_the_results": {"notes": ["Without the coupling, neither edge is a threefold level that lies clear of the other bands, so no split-off energy is given."]}, "run_times": {"this_property": ["r²SCAN single point (8 atoms, 48 k-points): 9 s on 4 vCPUs (Intel Xeon).", "r²SCAN single point (8 atoms, 210 k-points): 8 s on 16 vCPUs (Intel Xeon).", "r²SCAN single point with band energies (8 atoms, 48 k-points, bands at 197 k-points): 7 s on 16 vCPUs (Intel Xeon).", "r²SCAN single point with band energies, 2 runs (8 atoms, 48 k-points): 11 s (bands at 15 k-points) and 13 s (bands at 37 k-points) on 4 vCPUs (Intel Xeon).", "r²SCAN+SOC single point with band energies (8 atoms, 48 k-points, with a search for the band edges over many further k-points): 7 s on 16 vCPUs (AMD EPYC).", "Together these used 8.1 vCPU-minutes."]}}